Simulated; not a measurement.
{"formula": "C6H24F2N12O10P2", "space_group": "P1", "property": "electric field gradients and quadrupole couplings", "method": {"name": "r²SCAN+rVV10", "program": "dft", "known_error": "In our tests on 74 crystals, 83 quadrupole couplings of various elements lay typically 10% from the measured ones, and within 25% four times in five, though small ones can be far off."}, "notes": ["The gradients are for atoms at rest. Vzz is the tensor's principal value of largest size. A coupling is the size of eQVzz/h, for the isotope's tabulated quadrupole moment Q (Stone, IAEA, INDC(NDS)-0833, 2021). A site's number counts its element's sites in the structure's order.", "Our tests had no ²H, and no ¹⁴N in a molecule. Where water or a CH₃, NH₃ or NH₄ group turns, a measured coupling is an average, and can be far smaller.", "The remaining notes are on the crystal's structure and ground state.", "In a crystal of molecules, the gap in r²SCAN+rVV10 was typically 35 to 45% narrower than by G₀W₀ in our tests."], "caution": "Some of these results are doubtful; see the notes after them.", "structure": {"cell": {"a": 6.689, "b": 8.329, "c": 9.143, "alpha": 101.96, "beta": 90.96, "gamma": 98.62}, "sites": [["C", "1a", 0, 0, 0], ["C", "1a", 0.0437, 0.8965, 0.3339], ["C", "1a", 0.1634, 0.1414, 0.6828], ["C", "1a", 0.2437, 0.8083, 0.9841], ["C", "1a", 0.4111, 0.9518, 0.6623], ["C", "1a", 0.7911, 0.0814, 0.3437], ["H", "1a", 0.0042, 0.3284, 0.6963], ["H", "1a", 0.0748, 0.2044, 0.3556], ["H", "1a", 0.097, 0.2446, 0.0266], ["H", "1a", 0.1264, 0.8325, 0.652], ["H", "1a", 0.1357, 0.5609, 0.9793], ["H", "1a", 0.2063, 0.7115, 0.3211], ["H", "1a", 0.2672, 0.391, 0.6936], ["H", "1a", 0.2866, 0.1123, 0.0267], ["H", "1a", 0.3226, 0.7073, 0.646], ["H", "1a", 0.3978, 0.6194, 0.9649], ["H", "1a", 0.4358, 0.4556, 0.4916], ["H", "1a", 0.4816, 0.2031, 0.6946], ["H", "1a", 0.4866, -0.0115, 0.3258], ["H", "1a", 0.5449, 0.2003, 0.3527], ["H", "1a", 0.6451, 0.824, 0.6413], ["H", "1a", 0.7203, 0.0354, 0.6718], ["H", "1a", 0.6919, 0.9172, 0.976], ["H", "1a", 0.7258, 0.832, 0.3248], ["H", "1a", 0.7724, 0.131, 1.0022], ["H", "1a", 0.8382, 0.4284, 0.0927], ["H", "1a", 0.8305, 0.3774, 0.9159], ["H", "1a", 0.8765, 0.324, 0.3468], ["H", "1a", 0.924, 0.7497, 0.9592], ["H", "1a", 0.9411, 0.6443, 0.3084], ["P", "1a", 0.5249, 0.51, 0.2786], ["P", "1a", 0.6738, 0.529, 0.7408], ["O", "1a", 0.0151, 0.0305, 0.6713], ["O", "1a", 0.1899, 0.0091, 0.3459], ["O", "1a", 0.3937, 0.9176, 0.996], ["O", "1a", 0.3993, 0.4041, 0.3794], ["O", "1a", 0.485, 0.5389, 0.6486], ["O", "1a", 0.497, 0.688, 0.3129], ["O", "1a", 0.6906, 0.638, 0.8949], ["O", "1a", 0.7109, 0.3524, 0.7336], ["O", "1a", 0.7377, 0.4726, 0.2682], ["O", "1a", 0.915, 0.3854, 0.0067], ["N", "1a", 0.0467, 0.8447, 0.9859], ["N", "1a", 0.0622, 0.7371, 0.3206], ["N", "1a", 0.1413, 0.1321, 0.0222], ["N", "1a", 0.1474, 0.302, 0.7], ["N", "1a", 0.255, 0.6468, 0.9649], ["N", "1a", 0.2738, 0.818, 0.6489], ["N", "1a", 0.3612, 0.107, 0.6819], ["N", "1a", 0.6056, 0.9382, 0.6563], ["N", "1a", 0.5952, 0.0899, 0.3413], ["N", "1a", 0.8061, 0.0154, 0.9943], ["N", "1a", 0.8447, 0.9285, 0.3324], ["N", "1a", 0.9264, 0.2173, 0.3576], ["F", "1a", 0.4151, 0.4232, 0.1223], ["F", "1a", 0.8555, 0.6092, 0.653]], "relaxed_in": "r²SCAN+rVV10", "starting_structure": "a measured one from the Crystallography Open Database"}, "values": {"sites": {"C1": {"Vzz_1e21_V_per_m2": 2.61, "asymmetry": 0.39}, "C2": {"Vzz_1e21_V_per_m2": 2.48, "asymmetry": 0.81}, "C3": {"Vzz_1e21_V_per_m2": 2.51, "asymmetry": 0.76}, "C4": {"Vzz_1e21_V_per_m2": 2.52, "asymmetry": 0.75}, "C5": {"Vzz_1e21_V_per_m2": 2.52, "asymmetry": 0.42}, "C6": {"Vzz_1e21_V_per_m2": 2.57, "asymmetry": 0.4}, "H1": {"Vzz_1e21_V_per_m2": 3.27, "asymmetry": 0.18, "isotope": "2H", "quadrupole_coupling_size_MHz": 0.226, "highest_NQR_line_MHz": 0.179}, "H2": {"Vzz_1e21_V_per_m2": 3.3, "asymmetry": 0.14, "isotope": "2H", "quadrupole_coupling_size_MHz": 0.228, "highest_NQR_line_MHz": 0.179}, "H3": {"Vzz_1e21_V_per_m2": 3.14, "asymmetry": 0.17, "isotope": "2H", "quadrupole_coupling_size_MHz": 0.217, "highest_NQR_line_MHz": 0.172}, "H4": {"Vzz_1e21_V_per_m2": 3.39, "asymmetry": 0.14, "isotope": "2H", "quadrupole_coupling_size_MHz": 0.234, "highest_NQR_line_MHz": 0.184}, "H5": {"Vzz_1e21_V_per_m2": 3.17, "asymmetry": 0.19, "isotope": "2H", "quadrupole_coupling_size_MHz": 0.219, "highest_NQR_line_MHz": 0.175}, "H6": {"Vzz_1e21_V_per_m2": 3.21, "asymmetry": 0.19, "isotope": "2H", "quadrupole_coupling_size_MHz": 0.222, "highest_NQR_line_MHz": 0.177}, "H7": {"Vzz_1e21_V_per_m2": 3.12, "asymmetry": 0.2, "isotope": "2H", "quadrupole_coupling_size_MHz": 0.216, "highest_NQR_line_MHz": 0.173}, "H8": {"Vzz_1e21_V_per_m2": 3.37, "asymmetry": 0.15, "isotope": "2H", "quadrupole_coupling_size_MHz": 0.233, "highest_NQR_line_MHz": 0.183}, "H9": {"Vzz_1e21_V_per_m2": 3.16, "asymmetry": 0.19, "isotope": "2H", "quadrupole_coupling_size_MHz": 0.218, "highest_NQR_line_MHz": 0.174}, "H10": {"Vzz_1e21_V_per_m2": 3.34, "asymmetry": 0.16, "isotope": "2H", "quadrupole_coupling_size_MHz": 0.231, "highest_NQR_line_MHz": 0.183}, "H11": {"Vzz_1e21_V_per_m2": 1.8, "asymmetry": 0.14, "isotope": "2H", "quadrupole_coupling_size_MHz": 0.124, "highest_NQR_line_MHz": 0.098}, "H12": {"Vzz_1e21_V_per_m2": 2.59, "asymmetry": 0.28, "isotope": "2H", "quadrupole_coupling_size_MHz": 0.179, "highest_NQR_line_MHz": 0.147}, "H13": {"Vzz_1e21_V_per_m2": 3.46, "asymmetry": 0.15, "isotope": "2H", "quadrupole_coupling_size_MHz": 0.239, "highest_NQR_line_MHz": 0.188}, "H14": {"Vzz_1e21_V_per_m2": 3.42, "asymmetry": 0.17, "isotope": "2H", "quadrupole_coupling_size_MHz": 0.236, "highest_NQR_line_MHz": 0.187}, "H15": {"Vzz_1e21_V_per_m2": 3.69, "asymmetry": 0.17, "isotope": "2H", "quadrupole_coupling_size_MHz": 0.255, "highest_NQR_line_MHz": 0.202}, "H16": {"Vzz_1e21_V_per_m2": 3.39, "asymmetry": 0.15, "isotope": "2H", "quadrupole_coupling_size_MHz": 0.234, "highest_NQR_line_MHz": 0.185}, "H17": {"Vzz_1e21_V_per_m2": 3.27, "asymmetry": 0.16, "isotope": "2H", "quadrupole_coupling_size_MHz": 0.226, "highest_NQR_line_MHz": 0.179}, "H18": {"Vzz_1e21_V_per_m2": 2.61, "asymmetry": 0.28, "isotope": "2H", "quadrupole_coupling_size_MHz": 0.18, "highest_NQR_line_MHz": 0.148}, "H19": {"Vzz_1e21_V_per_m2": 3.58, "asymmetry": 0.17, "isotope": "2H", "quadrupole_coupling_size_MHz": 0.248, "highest_NQR_line_MHz": 0.196}, "H20": {"Vzz_1e21_V_per_m2": 3.4, "asymmetry": 0.12, "isotope": "2H", "quadrupole_coupling_size_MHz": 0.235, "highest_NQR_line_MHz": 0.183}, "H21": {"Vzz_1e21_V_per_m2": 3.37, "asymmetry": 0.1, "isotope": "2H", "quadrupole_coupling_size_MHz": 0.233, "highest_NQR_line_MHz": 0.18}, "H22": {"Vzz_1e21_V_per_m2": 3.17, "asymmetry": 0.2, "isotope": "2H", "quadrupole_coupling_size_MHz": 0.219, "highest_NQR_line_MHz": 0.175}, "H23": {"Vzz_1e21_V_per_m2": 2.44, "asymmetry": 0.27, "isotope": "2H", "quadrupole_coupling_size_MHz": 0.169, "highest_NQR_line_MHz": 0.138}, "H24": {"Vzz_1e21_V_per_m2": 3.02, "asymmetry": 0.22, "isotope": "2H", "quadrupole_coupling_size_MHz": 0.209, "highest_NQR_line_MHz": 0.168}, "P1": {"Vzz_1e21_V_per_m2": 7.19, "asymmetry": 0.82}, "P2": {"Vzz_1e21_V_per_m2": 8.35, "asymmetry": 0.27}, "O1": {"Vzz_1e21_V_per_m2": -12.5, "asymmetry": 0.76, "isotope": "17O", "quadrupole_coupling_size_MHz": 7.74, "highest_NQR_line_MHz": 2.13}, "O2": {"Vzz_1e21_V_per_m2": -12.7, "asymmetry": 0.71, "isotope": "17O", "quadrupole_coupling_size_MHz": 7.84, "highest_NQR_line_MHz": 2.18}, "O3": {"Vzz_1e21_V_per_m2": -12.9, "asymmetry": 0.71, "isotope": "17O", "quadrupole_coupling_size_MHz": 7.99, "highest_NQR_line_MHz": 2.22}, "O4": {"Vzz_1e21_V_per_m2": 10.3, "asymmetry": 0.91, "isotope": "17O", "quadrupole_coupling_size_MHz": 6.35, "highest_NQR_line_MHz": 1.71}, "O5": {"Vzz_1e21_V_per_m2": 8.6, "asymmetry": 0.09, "isotope": "17O", "quadrupole_coupling_size_MHz": 5.32, "highest_NQR_line_MHz": 1.59}, "O6": {"Vzz_1e21_V_per_m2": 7.63, "asymmetry": 0.12, "isotope": "17O", "quadrupole_coupling_size_MHz": 4.72, "highest_NQR_line_MHz": 1.41}, "O7": {"Vzz_1e21_V_per_m2": 7.88, "asymmetry": 0.37, "isotope": "17O", "quadrupole_coupling_size_MHz": 4.88, "highest_NQR_line_MHz": 1.43}, "O8": {"Vzz_1e21_V_per_m2": 7.71, "asymmetry": 0.23, "isotope": "17O", "quadrupole_coupling_size_MHz": 4.77, "highest_NQR_line_MHz": 1.42}, "O9": {"Vzz_1e21_V_per_m2": 7.94, "asymmetry": 0.21, "isotope": "17O", "quadrupole_coupling_size_MHz": 4.92, "highest_NQR_line_MHz": 1.46}, "O10": {"Vzz_1e21_V_per_m2": -12.3, "asymmetry": 0.89, "isotope": "17O", "quadrupole_coupling_size_MHz": 7.62, "highest_NQR_line_MHz": 2.05}, "N1": {"Vzz_1e21_V_per_m2": -7.66, "asymmetry": 0.52, "Vzz_axis": "at 87° to the line to its nearest atom, an H", "isotope": "14N", "quadrupole_coupling_size_MHz": 3.79, "highest_NQR_line_MHz": 3.33}, "N2": {"Vzz_1e21_V_per_m2": -7.2, "asymmetry": 0.39, "Vzz_axis": "at 89° to the line to its nearest atom, an H", "isotope": "14N", "quadrupole_coupling_size_MHz": 3.56, "highest_NQR_line_MHz": 3.01}, "N3": {"Vzz_1e21_V_per_m2": -6.79, "asymmetry": 0.52, "Vzz_axis": "at 88° to the line to its nearest atom, an H", "isotope": "14N", "quadrupole_coupling_size_MHz": 3.36, "highest_NQR_line_MHz": 2.96}, "N4": {"Vzz_1e21_V_per_m2": -7.37, "asymmetry": 0.35, "Vzz_axis": "at 86° to the line to its nearest atom, an H", "isotope": "14N", "quadrupole_coupling_size_MHz": 3.64, "highest_NQR_line_MHz": 3.05}, "N5": {"Vzz_1e21_V_per_m2": -7.38, "asymmetry": 0.32, "Vzz_axis": "at 84° to the line to its nearest atom, an H", "isotope": "14N", "quadrupole_coupling_size_MHz": 3.65, "highest_NQR_line_MHz": 3.03}, "N6": {"Vzz_1e21_V_per_m2": -7.1, "asymmetry": 0.5, "Vzz_axis": "at 88° to the line to its nearest atom, an H", "isotope": "14N", "quadrupole_coupling_size_MHz": 3.51, "highest_NQR_line_MHz": 3.07}, "N7": {"Vzz_1e21_V_per_m2": -8.15, "asymmetry": 0.44, "Vzz_axis": "along c", "isotope": "14N", "quadrupole_coupling_size_MHz": 4.03, "highest_NQR_line_MHz": 3.47}, "N8": {"Vzz_1e21_V_per_m2": -8.21, "asymmetry": 0.32, "Vzz_axis": "along c", "isotope": "14N", "quadrupole_coupling_size_MHz": 4.06, "highest_NQR_line_MHz": 3.37}, "N9": {"Vzz_1e21_V_per_m2": -7.71, "asymmetry": 0.37, "Vzz_axis": "at 89° to the line to its nearest atom, an H", "isotope": "14N", "quadrupole_coupling_size_MHz": 3.81, "highest_NQR_line_MHz": 3.21}, "N10": {"Vzz_1e21_V_per_m2": -7.86, "asymmetry": 0.37, "Vzz_axis": "at 89° to the line to its nearest atom, an H", "isotope": "14N", "quadrupole_coupling_size_MHz": 3.88, "highest_NQR_line_MHz": 3.28}, "N11": {"Vzz_1e21_V_per_m2": -8.05, "asymmetry": 0.46, "Vzz_axis": "at 89° to the line to its nearest atom, an H", "isotope": "14N", "quadrupole_coupling_size_MHz": 3.98, "highest_NQR_line_MHz": 3.44}, "N12": {"Vzz_1e21_V_per_m2": -7.03, "asymmetry": 0.52, "Vzz_axis": "at 86° to the line to its nearest atom, an H", "isotope": "14N", "quadrupole_coupling_size_MHz": 3.47, "highest_NQR_line_MHz": 3.06}, "F1": {"Vzz_1e21_V_per_m2": 16.6, "asymmetry": 0.02}, "F2": {"Vzz_1e21_V_per_m2": 16.1, "asymmetry": 0.05}}}, "ground_state": {"method": "r²SCAN+rVV10", "program": "dft", "energy_above_hull_meV_per_atom": 30, "magnetic_order": "none"}, "notes_on_the_results": {"notes": ["By Löwdin's projections, N11's p orbital along the axis of Vzz holds 1.62 electrons, and the two across it 1.24 each on average; N7's p orbital along the axis of Vzz holds 1.62 electrons, and the two across it 1.24 each on average; N8's p orbital along the axis of Vzz holds 1.66 electrons, and the two across it 1.28 each on average. These counts move charge from anions to cations, so they compare only between sites with like neighbours, and to about 0.03 electron. In our tests such counts followed large changes of a gradient, but not always those of about 10%.", "Where the asymmetry is near 1, Vzz's sign and axis say little.", "The remaining notes are on the crystal's structure and ground state.", "Its volume ends 7% smaller and its cell's c ends 6% shorter than in the measured structure from which it began. The calculation leaves out thermal and zero-point expansion."]}, "run_times": {"this_property": ["r²SCAN+rVV10 single point with electric field gradients (56 atoms, 80 k-points): 37 s on 16 vCPUs (AMD EPYC).", "r²SCAN+rVV10 single point (56 atoms, 80 k-points): 49 s on 16 vCPUs (AMD EPYC).", "Together these used 23 vCPU-minutes."]}}